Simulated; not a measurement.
{"formula": "La5Mg", "space_group": "P-62m", "property": "electric field gradients and quadrupole couplings", "method": {"name": "r²SCAN", "program": "dft", "known_error": "In our tests on 74 crystals, 83 quadrupole couplings of various elements lay typically 10% from the measured ones, and within 25% four times in five, though small ones can be far off."}, "notes": ["The gradients are for atoms at rest. Vzz is the tensor's principal value of largest size. A coupling is the size of eQVzz/h, for the isotope's tabulated quadrupole moment Q (Stone, IAEA, INDC(NDS)-0833, 2021). A site's number counts its element's sites in the structure's order."], "caution": "Some of these results are doubtful; see the notes after them.", "structure": {"cell": {"a": 6.427, "c": 5.839}, "sites": [["La", "2c", "1/3", "2/3", 0], ["La", "3g", 0.3101, 0, 0.5], ["Mg", "1a", 0, 0, 0]], "relaxed_in": "r²SCAN", "starting_structure": "a calculated one from the Materials Project"}, "values": {"sites": {"La1": {"Vzz_1e21_V_per_m2": 6.1, "asymmetry": 0.0, "Vzz_axis": "along c", "isotope": "139La", "quadrupole_coupling_size_MHz": 30.4, "highest_NQR_line_MHz": 6.51}, "La2": {"Vzz_1e21_V_per_m2": 4.46, "asymmetry": 0.87, "Vzz_axis": "at right angles to c", "isotope": "139La", "quadrupole_coupling_size_MHz": 22.2, "highest_NQR_line_MHz": 4.37}, "Mg": {"Vzz_1e21_V_per_m2": 0.07, "asymmetry": 0.0, "isotope": "25Mg", "quadrupole_coupling_size_MHz": 0.336, "highest_NQR_line_MHz": 0.101}}}, "ground_state": {"method": "r²SCAN", "program": "dft", "energy_above_hull_meV_per_atom": 46, "magnetic_order": "none"}, "notes_on_the_results": {"notes": ["At Mg, a coarser mesh of k-points may change the gradient by up to a quarter, or by 0.04 × 10²¹ V/m² where it is small.", "Where the asymmetry is near 1, Vzz's sign and axis say little.", "The remaining notes are on the crystal's structure and ground state.", "Another structure of this formula, one from the Materials Project in space group R32, lies 26 meV per atom below the crystal."]}, "run_times": {"this_property": ["r²SCAN single point with electric field gradients (6 atoms, 2,366 k-points): 11 s on 16 vCPUs (AMD EPYC).", "r²SCAN single point with electric field gradients (6 atoms, 1,100 k-points): 15 s on 4 vCPUs (AMD EPYC).", "Together these used 3.9 vCPU-minutes."]}}